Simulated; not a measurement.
{"formula": "Gd3MoO7", "space_group": "P2_12_12_1", "property": "a calculation that gave no result", "of": {"calculation": "a core-hole calculation", "settings": {"element": "O", "functional": "r2scan+u"}}, "method": {"name": "a core-hole calculation in r²SCAN+U, for the crystal as relaxed in r²SCAN+U (U = 2.7 eV on Mo)", "program": "dft"}, "notes": ["The remaining notes are on the crystal's structure and ground state.", "The gap in r²SCAN+U may be too narrow, but a U on Mo or W can also open a gap in a crystal that is really a metal.", "r²SCAN+U can choose the wrong magnetic order, or give one to a crystal that really has none."], "structure": {"cell": {"a": 7.489, "b": 7.473, "c": 10.569}, "sites": [["Gd", "4a", 0.038, 0.0134, 0.2443], ["Gd", "4a", 0.1987, 0.2535, 0.5173], ["Gd", "4a", 0.217, 0.2444, 0.9673], ["Mo", "4a", 0.004, 0.5, 0.7495], ["O", "4a", 0.0006, 0.7674, 0.3826], ["O", "4a", 0.038, 0.7483, 0.116], ["O", "4a", 0.0892, 0.2539, 0.7432], ["O", "4a", 0.1244, 0.5535, 0.6023], ["O", "4a", 0.1799, 0.9626, 0.6246], ["O", "4a", 0.1977, 0.5323, 0.8724], ["O", "4a", 0.2169, 0.961, 0.8725]], "relaxed_in": "r²SCAN+U (U = 2.7 eV on Mo)", "starting_structure": "a calculated one from the Materials Project"}, "ground_state": {"method": "r²SCAN+U", "program": "dft", "energy_above_hull_meV_per_atom": 0, "magnetic_order": "antiferromagnetic"}, "notes_on_the_results": {"notes": ["The DFT code gave no binding energy, since with the hole the supercell's moments or occupations changed by more than it allows for a hole."]}, "run_times": {"this_calculation": ["r²SCAN+U single point (44 atoms, 18 k-points, spin-polarised): 34 s on 16 vCPUs (AMD EPYC).", "PBEsol+U DFPT permittivity and Born charges with their ground state (44 atoms, 36 k-points, further k-points of its own for the field's response, spin-polarised): 6.1 min on 16 vCPUs (AMD EPYC).", "pydefect, image-charge correction: 3 s on 4 vCPUs (AMD EPYC).", "r²SCAN+U ΔSCF core-level binding energy from a ground state and a core-hole run, 3 runs (88 atoms, 9 k-points, spin-polarised): 14 to 16 min each on 16 vCPUs (AMD EPYC), summing to 45 min.", "r²SCAN+U ΔSCF core-level binding energy from a ground state and a core-hole run, with its final state rejected (88 atoms, 9 k-points, spin-polarised): 24 min on 16 vCPUs (AMD EPYC).", "Together these used 20 vCPU-hours."]}}